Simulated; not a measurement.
{"formula": "Ag2Se2O7", "space_group": "P2_1/c", "property": "effective masses", "method": {"name": "r²SCAN without spin–orbit coupling or phonons, as the bare bands' conductivity masses, averaged over each edge's carriers at 300 K", "program": "The DFT code and BoltzTraP2 26.3.1"}, "notes": ["A carrier's mass is the harmonic mean over directions.", "The distance to the next band is the least at one k-point, among the states within 0.1 eV of the edge.", "Coordinates of k are in the reciprocal axes of the conventional cell.", "The remaining notes are on the crystal's structure and ground state.", "r²SCAN puts Cu's and Ag's filled d levels too high, so such a compound's gap is typically 0.8 to 1.5 eV too narrow, and can close."], "caution": "Some of these results are doubtful; see the notes after them.", "values": {"electron_mass_mₑ": 0.43, "electron_masses_by_direction_mₑ": {"along b": 0.41, "at 6° from [101]": 0.42, "at 15° from [10−1]": 0.48}, "electron_density_of_states_mass_mₑ": 0.43, "effective_density_of_conduction_states_at_300_K_per_cm3": 7e+18, "conduction_bottom_at": "Γ", "distance_to_the_next_conduction_band_eV": 1.13, "hole_mass_mₑ": 2.5, "hole_masses_by_direction_mₑ": {"at 5° from [101]": 1.3, "along b": 2.5, "at 14° from [10−1]": 18}, "hole_density_of_states_mass_mₑ": 3.3, "effective_density_of_valence_states_at_300_K_per_cm3": 1.5e+20, "valence_top_at": "zone-boundary point k = (0.5, 0, 0)", "distance_to_the_next_valence_band_eV": 0.0}, "structure": {"cell": {"a": 4.989, "b": 11.479, "c": 5.821, "beta": 95.05}, "sites": [["Ag", "4e", 0.4029, 0.1489, 0.6126], ["Se", "4e", 0.1289, 0.6151, 0.3384], ["O", "2a", 0, 0, 0], ["O", "4e", 0.1354, 0.1902, 0.2546], ["O", "4e", 0.2762, 0.5491, 0.1354], ["O", "4e", 0.3373, 0.6837, 0.5229]], "relaxed_in": "r²SCAN", "starting_structure": "a calculated one from the Alexandria database"}, "ground_state": {"method": "r²SCAN", "program": "dft", "energy_above_hull_meV_per_atom": 57, "magnetic_order": "none"}, "notes_on_the_results": {"notes": ["The gap of these bands, 0.74 eV, is well under HSE06's with spin–orbit coupling, 1.95, so their edges may be other states than the real ones, or have other shapes.", "The remaining notes are on the crystal's structure and ground state.", "Another structure of this formula, one built by analogy with a form of Ag₂S₂O₇, in space group P-1, lies 37 meV per atom below the crystal."], "on_the_method": {"known_error": "These bands' gap is far from HSE06's, which our tests don't cover, and a light band's mass can then be off by a factor of two or more."}}, "run_times": {"this_property": ["r²SCAN single point with band energies, 6 runs (22 atoms, 80 k-points): from 18 s (bands at 58 k-points) to 78 s (bands at 320 k-points) on 16 vCPUs, summing to 3.6 min.", "BoltzTraP2, band interpolation and Boltzmann transport (22 atoms, 7 bands, 766 irreducible k-points): 22 s on 4 vCPUs (AMD EPYC).", "Together these used 60 vCPU-minutes."]}}